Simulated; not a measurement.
{"formula": "CrIr4Ga3", "space_group": "P4/mmm", "property": "Mössbauer parameters", "of": {"nucleus": "193Ir"}, "method": {"name": "r²SCAN", "program": "dft", "known_error": "These runs use the DFT code's usual PAW data, as the ground state did."}, "notes": ["The hyperfine field rests on the calculated magnetic order, leaves out its orbital and dipolar parts, which can be as large, and isn't given as a value. It has hardly been tested at this nucleus, and may be several times off.", "Spin–orbit coupling is left out, which can move the gradients at and beside Ir. In our tests it moved some heavy elements' by next to nothing, and Bi's in Bi₂Se₃ by over half.", "The gradients are those of the magnetic state, whose order, uneven filling of the orbitals or slight distortion can give a site a gradient or an asymmetry that the structure's symmetry forbids.", "A range runs over a site's atoms, which the magnetic state makes differ.", "The remaining notes are on the crystal's structure and ground state.", "r²SCAN puts the magnetic metals Cr, Fe and Co too low in energy beside many of their compounds, so one that has been made can seem unstable, most of all where that element is among its competing phases.", "r²SCAN can give a metal moments that are too large, or that the real one lacks, and can choose the wrong order."], "values": {"sites": {"Ir": {"isomer_shift_mm_per_s": -0.86, "quadrupole_splitting_mm_per_s": -0.51, "Vzz_1e21_V_per_m2": -3.32, "asymmetry": {"from": 0.16, "to": 0.22}, "Vzz_axis": "along c", "contact_hyperfine_field_T": null}}}, "structure": {"cell": {"a": 4.326, "c": 5.912}, "sites": [["Cr", "1a", 0, 0, 0], ["Ir", "4i", 0, 0.5, 0.2516], ["Ga", "1b", 0, 0, 0.5], ["Ga", "1c", 0.5, 0.5, 0], ["Ga", "1d", 0.5, 0.5, 0.5]], "relaxed_in": "r²SCAN", "starting_structure": "a calculated one from the Alexandria database"}, "ground_state": {"method": "r²SCAN", "program": "dft", "energy_above_hull_meV_per_atom": 8, "magnetic_order": "antiferromagnetic"}, "notes_on_the_results": {"notes": ["The parameters are for atoms at rest. Velocities are for the γ ray of 73 keV. The splitting has the sign of eQVzz, for the ground level's tabulated quadrupole moment Q of +751 mb (Stone, IAEA, INDC(NDS)-0833, 2021).", "At Ir, a coarser mesh of k-points changes the quadrupole splitting by 0.04 mm/s.", "At Ir the calculation gives a contact hyperfine field of size 14.3 T.", "By Löwdin's projections in the DFT code, Ir's d orbitals hold 8.12 electrons, and dxy + dx²−y² − (dxz + dyz)/2 − dz² is +0.04, with z along the axis of Vzz. These counts move charge from anions to cations, so they compare only between sites with like neighbours, and to about 0.03 electron. A positive imbalance makes Vzz more positive, but uneven p orbitals, which aren't counted, often outweigh it.", "The isomer shift is against Ir metal, from the density at the nucleus by a straight line that is fitted to the measured shifts of 7 sites. So few sites make the known error itself unsure, and five of them are complex ions, which we calculated in salts of our own choice.", "The remaining notes are on the crystal's structure and ground state.", "The crystal's relaxation began in space group Pmma with 16 atoms in the primitive cell, and ended within 0.03 Å of the higher symmetry of space group P4/mmm."]}, "run_times": {"this_property": ["r²SCAN single point with electric field gradients (32 atoms, 240 k-points, spin-polarised): 52 s on 16 vCPUs (Intel Xeon).", "r²SCAN single point with electric field gradients on a coarser k-mesh as a check (32 atoms, 120 k-points, spin-polarised): 50 s on 16 vCPUs (Intel Xeon).", "r²SCAN single point (32 atoms, 192 k-points, spin-polarised): 1.9 min on 16 vCPUs (Intel Xeon).", "Together these used 58 vCPU-minutes."]}}